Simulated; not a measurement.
{"material": "amorphous SiO₂/largely crystalline HfO₂ with an oxide layer of 75% C and 25% La", "family": "dipole layers between amorphous silica and largely crystalline hafnia", "design": {"dopant": "La", "codopant": "C", "share": 75}, "added_cations_1e14_per_cm2": {"C": 5.44, "La": 1.81}, "method": "Learned potentials made this structure. NEP89 quenched the two films, and PET-MAD relaxed them, and then, with every mass set to 25 u, melted the middle of the stack at 5000 K, held it at 3200 K for 4.5 ps, cooled it to 1400 K in 9 ps and then to 100 K, and relaxed it. r²SCAN at 500 eV (PAW, Γ point, dipole correction) then relaxed it for up to 12 steps, towards 0.12 eV/Å. Atoms tagged 0 stayed where the potentials put them, and those tagged 2 moved as one body. The undoped stacks' and crystalline oxides' values were calculated beforehand in the DFT code, with the same PAW files. A threshold shift is the vacuum step of a blank, which is the same stack with a layer of HfO₂, less this stack's. In trials with C alone, no chain of bonds joined the silica to the hafnia in 12 of 16 cells. The shift of such a cell is that of two separate faces with the oxide between them, and not of a bonded gate stack. About half of the carbon was free CO₂.", "check_against_measurements": "This method missed its check: for six elements, differences between mean shifts were 0.32 V off, where 0.25 was allowed and predicting no change gives 0.44. That supports a large change's direction, and not its size. The other quantities are unchecked.", "limits": "There is no silicon channel, gate metal or fixed charge, and the layer was put at the interface by hand. The potentials have no explicit long-range electrostatics. PET-MAD's energies favour large dipoles more than r²SCAN's do, so it probably exaggerates differences between layers. The slab's free faces can set its gap. The melt's height is fixed by an assumed volume for each oxide, which the added thickness mostly repeats.", "note": "This is one small glass. Its step scatters from glass to glass by 0.6 to 1.2 V, depending on the layer, so only the mean of many is a prediction. A state's shares are as the DFT code divides it among the atoms, and another division would give other shares.", "zero_of_the_shifts": "The blank only adds HfO₂ to HfO₂, which should shift nothing, yet its vacuum step lies 0.26 ± 0.05 V from that of the stack with no layer, for an unknown cause. So the zero of these shifts is unsure by about that much, and those from the blank were mostly more negative than the measured ones.", "r2SCAN": {"vacuum_step_hafnia_less_silica_eV": -1.621, "slab_gap_eV": 3.606, "highest_filled_state_shares": {"O": 0.94, "Si": 0.0, "Hf": 0.0, "La": 0.02, "C": 0.04}, "lowest_empty_state_shares": {"O": 0.4, "Si": 0.0, "Hf": 0.6, "La": 0.0, "C": 0.0}, "threshold_shift_V": 0.269, "largest_force_left_eV_per_angstrom": 0.217, "dopants": {"C": {"effective_coordination_number": 2.47, "oxygen_bond_angstrom": 1.233, "share_of_its_oxygens_on_Si": 0.06, "share_of_its_oxygens_on_Hf": 0.44}, "La": {"effective_coordination_number": 4.82, "oxygen_bond_angstrom": 2.406, "share_of_its_oxygens_on_Si": 0.17, "share_of_its_oxygens_on_Hf": 0.42}}, "Si_O_Si_bridges": 47, "oxygens_on_one_Si": 2, "O_O_bonds": 0}, "structure_from_the_learned_potentials": {"cell_angstrom": [10.5, 10.5, 30.0], "elements": "O O O O Si O O Si O Si O Si O O O O O Si Si O O Si Si Si O Si O O O Si O O O Si Si O O O Si O Si O O Si O Si O O Si O O O O O Si O O O O O O Si O Si Si O O O Si O O Si O O Hf O O O O O Hf O Hf Hf O O O Hf Hf O Hf Hf O O Hf Hf O O O O O O O O O Hf O O Hf Hf O O O O O O O Hf O O O Hf Hf Hf O Hf Hf O O O Hf O O O Hf O O O Hf O Hf O Hf O O La C C C O O O C O La O O O O C O O O O C O O", "tags": "11101010110011101010101001111111010100000111000000000001100111001111000111221212221211212222211111112212122121221211212111211122221221122111212211111111111111111111111", "positions_angstrom": [[3.348, 5.531, 11.589], [7.923, 8.37, 9.767], [9.663, 2.08, 12.083], [5.884, 2.443, 5.56], [0.6, 1.56, 11.575], [0.564, 1.267, 5.475], [7.972, 4.139, 11.489], [8.22, 1.629, 8.36], [8.414, 5.914, 9.531], [4.375, 4.726, 10.558], [4.979, 0.571, 7.326], [3.121, 4.092, 7.743], [6.965, 9.546, 12.081], [3.025, 9.18, 9.102], [1.755, 7.959, 11.924], [8.508, 2.124, 5.321], [9.492, 8.602, 11.946], [9.2, 8.319, 5.938], [1.607, 8.383, 9.006], [8.0, 7.351, 5.332], [5.619, 1.011, 9.824], [5.835, 0.018, 8.579], [7.943, 8.374, 11.415], [1.862, 1.843, 8.838], [3.276, 1.653, 5.692], [4.256, 8.13, 8.981], [8.352, 2.06, 9.883], [3.519, 4.772, 9.17], [2.238, 0.645, 19.091], [2.719, 6.936, 11.026], [5.883, 5.318, 10.4], [0.462, 9.1, 9.864], [7.012, 6.582, 7.609], [7.458, 5.527, 10.815], [3.934, 6.487, 6.23], [1.823, 6.887, 9.649], [9.583, 1.3, 7.557], [5.411, 6.386, 5.536], [4.66, 1.943, 6.51], [0.157, 7.94, 5.288], [6.974, 6.236, 6.007], [0.85, 0.002, 12.009], [3.135, 1.613, 9.839], [8.262, 2.537, 11.422], [1.915, 0.639, 7.746], [9.534, 1.0, 5.954], [1.792, 3.168, 7.875], [2.84, 7.321, 5.371], [8.152, 7.243, 8.569], [7.395, 0.229, 8.172], [2.162, 9.77, 5.485], [4.149, 7.168, 7.672], [7.429, 4.682, 5.689], [3.195, 5.057, 6.455], [1.643, 8.293, 5.868], [4.71, 0.773, 12.134], [4.187, 7.499, 10.474], [9.048, 9.944, 5.686], [7.467, 2.858, 7.602], [7.507, 6.838, 11.817], [4.613, 3.224, 11.136], [6.261, 0.431, 12.713], [4.41, 3.12, 7.599], [1.981, 0.748, 6.101], [4.465, 1.656, 10.755], [0.68, 1.783, 9.954], [5.602, 8.967, 8.806], [1.732, 2.358, 12.486], [7.337, 3.072, 5.994], [9.196, 7.953, 7.541], [1.437, 8.235, 7.465], [0.506, 8.998, 11.5], [0.443, 4.401, 16.75], [5.786, 8.458, 19.215], [2.311, 0.496, 24.284], [0.558, 6.894, 24.708], [5.819, 0.444, 18.687], [2.314, 9.742, 22.699], [4.147, 0.522, 20.672], [5.812, 9.75, 22.696], [9.31, 0.497, 24.282], [5.811, 7.223, 22.897], [9.168, 9.906, 20.551], [5.811, 0.499, 24.28], [7.57, 8.535, 21.008], [5.73, 2.984, 19.129], [5.811, 1.973, 22.89], [7.575, 1.896, 19.042], [7.562, 8.336, 23.18], [7.562, 4.454, 24.653], [5.811, 5.749, 24.285], [0.563, 3.082, 23.182], [4.062, 4.453, 24.656], [0.636, 3.293, 21.016], [7.552, 7.383, 19.195], [2.466, 9.722, 20.493], [5.758, 8.972, 16.338], [3.462, 4.22, 16.577], [8.999, 6.174, 19.909], [1.336, 1.572, 16.011], [0.561, 4.452, 24.653], [9.312, 7.218, 22.887], [0.543, 8.951, 20.933], [7.564, 6.896, 24.707], [3.962, 5.761, 20.798], [7.562, 3.086, 23.179], [2.311, 7.215, 22.894], [0.943, 6.079, 21.005], [4.06, 8.334, 23.184], [9.437, 4.334, 20.493], [7.562, 9.704, 24.655], [0.56, 9.702, 24.65], [7.558, 3.52, 21.029], [2.311, 1.965, 22.892], [3.904, 3.239, 21.006], [2.337, 8.061, 19.215], [4.059, 6.895, 24.712], [5.628, 4.356, 20.61], [9.312, 1.968, 22.892], [9.293, 8.542, 19.04], [4.372, 1.421, 16.823], [2.258, 4.588, 20.558], [4.061, 3.085, 23.181], [4.241, 7.124, 19.334], [4.09, 8.509, 21.027], [4.126, 1.635, 18.928], [2.311, 5.745, 24.285], [5.811, 4.501, 22.698], [4.06, 1.645, 24.708], [4.062, 9.703, 24.657], [5.82, 9.916, 20.578], [7.56, 1.646, 24.705], [9.309, 9.746, 22.697], [3.136, 5.446, 18.443], [6.05, 0.476, 16.378], [9.312, 4.495, 22.696], [0.561, 1.643, 24.711], [9.486, 0.828, 19.261], [0.39, 7.228, 19.494], [6.15, 5.944, 19.541], [9.311, 5.748, 24.279], [7.453, 0.625, 20.719], [0.562, 8.331, 23.179], [2.313, 4.494, 22.7], [0.827, 4.385, 11.883], [0.49, 2.103, 17.917], [0.435, 5.262, 17.62], [5.874, 7.837, 16.926], [5.185, 5.145, 14.24], [5.282, 6.291, 14.252], [6.824, 4.53, 16.809], [7.599, 1.436, 17.082], [1.478, 3.815, 12.72], [2.024, 4.163, 13.792], [2.946, 2.254, 14.871], [8.938, 3.36, 18.836], [2.774, 3.307, 18.524], [7.125, 1.721, 12.226], [0.275, 6.529, 17.489], [3.161, 4.352, 17.749], [7.076, 7.42, 17.191], [5.127, 3.982, 14.214], [8.392, 3.934, 15.211], [6.105, 0.467, 14.336], [7.619, 4.228, 16.019], [0.613, 4.906, 18.923], [4.841, 7.172, 17.241]]}, "structure_after_r2SCAN": {"cell_angstrom": [10.5, 10.5, 30.0], "elements": "O O O O Si O O Si O Si O Si O O O O O Si Si O O Si Si Si O Si O O O Si O O O Si Si O O O Si O Si O O Si O Si O O Si O O O O O Si O O O O O O Si O Si Si O O O Si O O Si O O Hf O O O O O Hf O Hf Hf O O O Hf Hf O Hf Hf O O Hf Hf O O O O O O O O O Hf O O Hf Hf O O O O O O O Hf O O O Hf Hf Hf O Hf Hf O O O Hf O O O Hf O O O Hf O Hf O Hf O O La C C C O O O C O La O O O O C O O O O C O O", "tags": "11101010110011101010101001111111010100000111000000000001100111001111000111221212221211212222211111112212122121221211212111211122221221122111212211111111111111111111111", "positions_angstrom": [[3.356, 5.524, 11.568], [7.925, 8.356, 9.748], [9.7, 2.079, 12.071], [5.884, 2.443, 5.56], [0.614, 1.511, 11.565], [0.564, 1.267, 5.475], [7.966, 4.108, 11.485], [8.22, 1.629, 8.36], [8.428, 5.9, 9.516], [4.382, 4.735, 10.54], [4.979, 0.571, 7.326], [3.121, 4.092, 7.743], [6.947, 9.485, 11.954], [3.011, 9.171, 9.115], [1.749, 7.929, 11.917], [8.508, 2.124, 5.321], [9.48, 8.539, 11.943], [9.2, 8.319, 5.938], [1.602, 8.362, 9.006], [8.0, 7.351, 5.332], [5.643, 1.031, 9.812], [5.835, 0.018, 8.579], [7.952, 8.312, 11.382], [1.862, 1.843, 8.838], [3.276, 1.653, 5.692], [4.25, 8.129, 8.982], [8.38, 2.058, 9.876], [3.523, 4.773, 9.16], [2.612, -0.089, 18.707], [2.73, 6.923, 11.023], [5.895, 5.305, 10.358], [0.433, 9.044, 9.855], [7.012, 6.582, 7.609], [7.464, 5.491, 10.786], [3.934, 6.487, 6.23], [1.841, 6.868, 9.642], [9.583, 1.3, 7.557], [5.411, 6.386, 5.536], [4.66, 1.943, 6.51], [0.157, 7.94, 5.288], [6.974, 6.236, 6.007], [0.809, -0.054, 11.983], [3.155, 1.625, 9.797], [8.294, 2.513, 11.416], [1.915, 0.639, 7.746], [9.534, 1.0, 5.954], [1.792, 3.168, 7.875], [2.84, 7.321, 5.371], [8.152, 7.243, 8.569], [7.395, 0.229, 8.172], [2.162, 9.77, 5.485], [4.149, 7.168, 7.672], [7.429, 4.682, 5.689], [3.195, 5.057, 6.455], [1.643, 8.293, 5.868], [4.699, 0.757, 12.069], [4.193, 7.504, 10.477], [9.048, 9.944, 5.686], [7.467, 2.858, 7.602], [7.513, 6.791, 11.794], [4.626, 3.232, 11.124], [6.275, 0.352, 12.571], [4.41, 3.12, 7.599], [1.981, 0.748, 6.101], [4.471, 1.682, 10.705], [0.689, 1.756, 9.949], [5.592, 8.974, 8.821], [1.851, 2.195, 12.401], [7.337, 3.072, 5.994], [9.196, 7.953, 7.541], [1.437, 8.235, 7.465], [0.486, 8.944, 11.489], [0.768, 3.617, 16.248], [6.217, 7.71, 18.692], [2.748, -0.326, 23.77], [0.996, 6.073, 24.194], [6.157, -0.268, 18.31], [2.752, 8.921, 22.185], [4.538, -0.294, 20.292], [6.249, 8.928, 22.182], [9.747, -0.325, 23.768], [6.249, 6.401, 22.383], [9.584, 9.096, 20.037], [6.248, -0.322, 23.766], [7.996, 7.727, 20.481], [6.167, 2.267, 18.64], [6.248, 1.151, 22.376], [8.021, 1.165, 18.632], [8.0, 7.515, 22.666], [7.999, 3.632, 24.139], [6.248, 4.927, 23.77], [1.0, 2.26, 22.668], [4.5, 3.632, 24.142], [1.083, 2.511, 20.505], [7.97, 6.621, 18.622], [2.872, 8.92, 20.008], [6.106, 8.327, 15.848], [3.895, 3.484, 16.179], [9.386, 5.409, 19.382], [1.773, 0.836, 15.485], [0.998, 3.63, 24.139], [9.749, 6.396, 22.373], [0.953, 8.134, 20.436], [8.002, 6.075, 24.192], [4.401, 4.962, 20.295], [7.999, 2.265, 22.665], [2.748, 6.393, 22.379], [1.311, 5.281, 20.499], [4.497, 7.513, 22.669], [9.901, 3.596, 19.992], [7.999, 8.882, 24.14], [0.997, 8.88, 24.136], [8.003, 2.742, 20.513], [2.749, 1.143, 22.378], [4.347, 2.419, 20.47], [2.746, 7.289, 18.714], [4.496, 6.073, 24.198], [6.073, 3.614, 20.094], [9.75, 1.146, 22.378], [9.72, 7.766, 18.496], [4.618, 0.77, 16.574], [2.668, 3.835, 20.059], [4.498, 2.264, 22.667], [4.672, 6.361, 18.825], [4.523, 7.695, 20.517], [4.48, 0.96, 18.654], [2.748, 4.924, 23.771], [6.248, 3.679, 22.184], [4.498, 0.823, 24.194], [4.5, 8.882, 24.143], [6.235, 9.13, 20.091], [7.997, 0.825, 24.191], [9.746, 8.924, 22.182], [3.487, 4.752, 17.978], [6.289, -0.165, 16.138], [9.749, 3.673, 22.181], [0.998, 0.822, 24.197], [9.876, 0.029, 18.759], [0.799, 6.44, 18.937], [6.565, 5.197, 19.008], [9.748, 4.926, 23.765], [7.88, -0.175, 20.259], [0.999, 7.51, 22.665], [2.751, 3.672, 22.186], [0.988, 4.315, 12.23], [0.903, 1.262, 17.38], [0.776, 4.515, 17.075], [6.233, 7.171, 16.399], [5.459, 4.611, 13.967], [5.38, 5.761, 13.906], [7.493, 3.819, 16.314], [7.927, 0.735, 16.683], [1.772, 3.621, 12.827], [2.598, 3.797, 13.756], [3.445, 1.619, 14.464], [9.422, 2.571, 18.369], [3.115, 2.618, 18.122], [7.156, 1.65, 12.179], [0.603, 5.778, 16.917], [3.541, 3.634, 17.327], [7.433, 6.734, 16.625], [5.589, 3.45, 13.997], [8.842, 2.924, 14.646], [6.05, 0.245, 14.164], [8.174, 3.364, 15.486], [0.993, 4.226, 18.397], [5.208, 6.501, 16.736]]}, "run_times": ["melt and quench of 2 cells with the learned potential PET-MAD, 64 runs (167 atoms): 2,798 to 6,594 s each on 4 vCPUs (AMD EPYC, Intel Xeon).", "r²SCAN relaxation, 121 runs (167 atoms): 194 to 1,022 s each on 16 vCPUs (AMD EPYC, Intel Xeon).", "HSE06 single point, 4 runs (167 atoms): 457 to 934 s each on 16 vCPUs (AMD EPYC, Intel Xeon)."]}